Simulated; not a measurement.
{"formula": "DyCo4B", "space_group": "P6/mmm", "property": "electric field gradients and quadrupole couplings", "method": {"name": "r²SCAN", "program": "our DFT code", "known_error": "In our tests on 74 crystals, none a known magnet or with a U, 83 quadrupole couplings lay typically 10% from the measured ones, but small ones can be far off, and in four salts with nearly degenerate d orbitals Fe's Mössbauer splittings were mostly 1.6 to 3 times too large."}, "notes": ["The gradients are for atoms at rest. Vzz is the tensor's principal value of largest size. A coupling is the size of eQVzz/h, for the isotope's tabulated quadrupole moment Q (Stone, IAEA, INDC(NDS)-0833, 2021). A site's number counts its element's sites in the structure's order.", "In our tests on five metals of lanthanides with 4f in the core, each relaxed in both codes, our DFT code's and VASP's gradients at atoms other than the lanthanide and Pt differed by up to a quarter, and small ones and their asymmetries by more.", "Any hyperfine field from the 4f moments of Dy is left out.", "The remaining notes are on the crystal's structure and ground state.", "Dy is calculated as trivalent, with its 4f electrons held in the core, so their moment and levels are left out. Its PAW file is pslibrary's, regenerated with an added f projector that was set by agreement with VASP.", "r²SCAN puts the magnetic metals Cr, Fe and Co too low in energy beside many of their compounds, so one that has been made can seem unstable, most of all where that element is among its competing phases.", "r²SCAN can give a metal moments that are too large, or that the real one lacks, and can choose the wrong order."], "caution": "Some of these results are doubtful; see the notes after them.", "structure": {"cell": {"a": 5.006, "c": 6.756}, "sites": [["Dy", "1a", 0, 0, 0], ["Dy", "1b", 0, 0, 0.5], ["Co", "2c", "1/3", "2/3", 0], ["Co", "6i", 0.5, 0, 0.2859], ["B", "2d", "1/3", "2/3", 0.5]], "relaxed_in": "r²SCAN", "starting_structure": "a calculated one from the Materials Project"}, "values": {"sites": {"Dy1": {"Vzz_1e21_V_per_m2": null}, "Dy2": {"Vzz_1e21_V_per_m2": null}, "Co1": {"Vzz_1e21_V_per_m2": 3.09, "asymmetry": 0.96, "isotope": "59Co", "quadrupole_coupling_size_MHz": 31.4, "highest_NQR_line_MHz": 6.06}, "Co2": {"Vzz_1e21_V_per_m2": -2.17, "asymmetry": 0.23, "isotope": "59Co", "quadrupole_coupling_size_MHz": 22.1, "highest_NQR_line_MHz": 4.71}, "B": {"Vzz_1e21_V_per_m2": -0.5, "asymmetry": 0.44, "Vzz_axis": "along c", "isotope": "11B", "quadrupole_coupling_size_MHz": 0.493, "highest_NQR_line_MHz": 0.254}}}, "ground_state": {"method": "r²SCAN", "program": "our DFT code", "energy_above_hull_meV_per_atom": 47, "magnetic_order_without_4f_moments": "ferromagnetic", "kind_of_order_is_decided_in_this_method": false}, "notes_on_the_results": {"notes": ["In 10²¹ V/m², Vzz comes out as +12.2 (asymmetry 0.21) at Dy1 and +14.6 (asymmetry 0.25) at Dy2. That isn't given as a value, since the 4f electrons are frozen as a round shell, which leaves out their own gradient.", "By Löwdin's projections, B's p orbital along the axis of Vzz holds 1.01 electrons, and the two across it 0.91 each on average. These counts move charge from anions to cations, so they compare only between sites with like neighbours, and to about 0.03 electron. In our tests an imbalance of under 0.2 electron followed the gradient poorly.", "At Co1 and Co2, a coarser mesh of k-points may change the gradient by up to a quarter, or by 0.04 × 10²¹ V/m² where it is small.", "The gradients are those of the magnetic state, whose order, uneven filling of the orbitals or slight distortion can give a site a gradient or an asymmetry that the structure's symmetry forbids. Where it makes a site's atoms differ, the largest is given. Vzz runs from −2.17 to −0.75 at Co2. An NQR line leaves out the hyperfine field of that order, which would split it.", "Where the asymmetry is near 1, Vzz's sign and axis say little.", "The remaining notes are on the crystal's structure and ground state.", "The magnetic order is undecided, since no other order was obtained on this structure.", "A distortion to a lower symmetry strains the crystal by up to 1.3% and shifts atoms by up to 0.03 Å, which is averaged out in the structure that is given."]}, "run_times": {"this_property": ["Our DFT code, r²SCAN single point with electric field gradients, 2 runs (12 atoms, spin-polarised): 42 s (576 k-points) and 80 s (1,280 k-points) on 16 vCPUs (AMD EPYC).", "Our DFT code, r²SCAN single point (12 atoms, 800 k-points, spin-polarised): 59 s on 16 vCPUs (AMD EPYC).", "Together these used 48 vCPU-minutes."]}}